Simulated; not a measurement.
{"formula": "CaTe2O5", "space_group": "Pbcn", "property": "elastic stiffness", "method": {"name": "r²SCAN, from the stresses under strains of about 1% with the atoms relaxed, at 0 K", "program": "dft", "known_error": "In our tests of r²SCAN on semiconductors and insulators without moments, the bulk modulus was typically 6% from the measured one (167 crystals), and the shear modulus 4%, mostly too high (57)."}, "notes": ["The constants are the independent ones, in Voigt's notation, with x along a and y in the plane of a and b.", "The first three moduli are a polycrystal's, as Hill's means of Reuss's and Voigt's bounds, and they give the sound speeds and the Debye temperature. The hydrostatic bulk modulus is a single crystal's, in the limit of zero pressure. The minimum conductivity is Cahill's estimate of what vibrations alone would carry in the same solid fully disordered, at high temperature, and isn't the crystal's.", "An elastically stable crystal can still have unstable vibrations.", "The values leave out spin–orbit coupling.", "The remaining notes are on the crystal's structure and ground state.", "The gap in r²SCAN is typically 20 to 30% too narrow, by our tests."], "values": {"bulk_modulus_GPa": 44.6, "shear_modulus_GPa": 21.1, "young_modulus_GPa": 54.8, "poisson_ratio": 0.3, "elastically_stable": true, "elastic_constants_GPa": {"C11": 71.5, "C12": 25.8, "C13": 44.3, "C22": 80.8, "C23": 25.5, "C33": 59.8, "C44": 14.9, "C55": 41.6, "C66": 22.5}, "density_g_per_cm3": 4.46, "hydrostatic_bulk_modulus_GPa": 44.5, "bulk_modulus_bounds_GPa": [44.5, 44.8], "shear_modulus_bounds_GPa": [18.7, 23.6], "universal_anisotropy_index": 1.3, "bulk_over_shear_modulus": 2.11, "young_moduli_along_x_y_z_GPa": [38.0, 68.7, 31.1], "linear_compressibilities_along_x_y_z_per_TPa": [5.33, 7.68, 9.5], "longitudinal_sound_speed_km_per_s": 4.04, "transverse_sound_speed_km_per_s": 2.18, "mean_sound_speed_km_per_s": 2.43, "debye_temperature_K": 279, "minimum_lattice_thermal_conductivity_W_per_m_K": 0.69}, "structure": {"cell": {"a": 7.443, "b": 11.475, "c": 6.545}, "sites": [["Ca", "4c", 0, 0.057, 0.25], ["Te", "8d", 0.1276, 0.3415, 0.0295], ["O", "4c", 0, 0.4262, 0.25], ["O", "8d", 0.1654, 0.0699, 0.5503], ["O", "8d", 0.1962, 0.2145, 0.1856]], "relaxed_in": "r²SCAN", "starting_structure": "a calculated one from the Alexandria database"}, "ground_state": {"method": "r²SCAN", "program": "dft", "energy_above_hull_meV_per_atom": 28, "magnetic_order": "none"}, "notes_on_the_results": {"notes": ["The remaining notes are on the crystal's structure and ground state.", "The crystal lies 28 meV per atom above another structure of this formula, a measured one (COD 2016767) in space group P2_1/c."]}, "run_times": {"this_property": ["r²SCAN relaxation in a fixed cell for the elastic constants, 7 runs (32 atoms, 36 k-points): from 17 s (1 step) to 76 s (7 steps) on 16 vCPUs (Intel Xeon), summing to 6.1 min."]}}